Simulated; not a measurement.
{"material": "a (001) superlattice of perovskite SrTiO₃ and SrHfO₃, with 2 and 2 planes of cations in turn, stress-free", "wanted": "its permittivity, soft modes and gap, as a capacitor's dielectric", "series": ["a (001) superlattice of perovskite SrTiO₃ and another oxide, with 2 and 2 planes of cations in turn, stress-free: that oxide changes", "a (001) superlattice of perovskite SrTiO₃ and SrHfO₃, stress-free: the number of planes of each changes", "a (hkl) superlattice of perovskite SrTiO₃ and SrHfO₃, with 2 and 2 planes of cations in turn, stress-free: the layers' plane changes"], "method": "Plane-wave PAW DFT in VASP 6.6.1 (a patched build, r10), at 0 K and without spin, in a neutral periodic cell, Sr₁₆Ti₈Hf₈O₄₈. It has a cutoff of 600 eV, mostly the GW potentials, a correction for Pulay stress, and 4 k-points, moved a quarter of a step off Γ. The learned potential PET-MAD searched for distortions from 34 shaken starts, and PBEsol relaxed its lowest 3 minima and went on from the lowest. Each functional relaxed the atoms and the lattice itself, and went on downhill wherever a vibration at Γ was unstable, alone or with a strain, whose stiffness was taken from the learned potential. So only distortions with this cell's period were tried. Force constants are by central differences: along all 237 directions in PBEsol, and along the soft and polar ones (32 in r²SCAN+rVV10 and 33 in the LDA) in the others, with PBEsol's between the rest. Optical permittivities and Born charges are by perturbation theory, which VASP doesn't have for meta-GGAs. So each permittivity that is labelled r²SCAN+rVV10 has that functional's structure and forces, but PBEsol's optical part and Born charges on that structure. For fields of 1 MV/cm, the atoms are relaxed at fixed strain under the field's forces on their zero-field Born charges, with the symmetry that the field leaves. Gaps are on a finer mesh through Γ. A hybrid's is for the r²SCAN+rVV10 structure, as PBEsol's gap there plus the hybrid's change from it on a coarse mesh. The dielectric-dependent hybrid is PBE0 with its share of exact exchange set to 1 over PBEsol's mean optical permittivity there.", "definitions": "Permittivities are relative and at fixed strain, for one domain with classical ions at 0 K, and have no part from moving walls, hopping defects or carriers. a, b and c are the conventional axes of the ideal perovskite structure, as this cell deforms them. Where it shears them, values along a, b and c are along the three perpendicular directions that lie nearest to them. A mean is a third of the trace. A numerical range is for every force constant being 0.1 eV/Å² stiffer or softer, and a permittivity is given as over a value where a direction that carries a dipole is too flat to resolve. The permittivity between two fields is the change in electric displacement over the change in field, each applied to the relaxed cell. An axis's soft mode is the lowest transverse vibration that gives at least a tenth of the ions' permittivity along it, or else the one that gives most. Where several give about a tenth, a slight change in the forces can change which that is. A negative frequency is an imaginary one. A polar distortion is one that allows a polarisation which the ions on their ideal sites wouldn't, and may be only a dopant's off-centring. Shifts are from the nearest ideal sites, less the anions' mean shift. Their polarisation has no part from the electrons, and includes that of the atoms that move around a dopant or vacancy, which isn't ferroelectricity. Space groups hold within 0.012 Å, and coordinations are Hoppe's effective ones. A cell's framework is the bonds of the cations on Ti's sites, up to 1.3 times each one's mean length. The cell counts as its phase while it keeps most of the ideal framework's bonds, gains few others, and keeps roughly its shape, so it may be tilted, distorted, or rebuilt around a dopant.", "known_errors": ["Against measurements, where the first method is judged by marks that were set beforehand. In these checks alone, a cell with any polar distortion counts as having a 1/ε of 0, since none of the measured crystals is ferroelectric.", "1/ε of titanates and KTaO₃ at room temperature, in r²SCAN+rVV10, PBEsol and the LDA: 5 values are off by a mean 46%, 61% and 32%, or with signs −43%, −61% and −12% (mark 20%). That misses. Scored again afterwards, with each polar cell's own permittivity: 5 values are off by a mean 36%, 42% and 32%, or with signs −33%, −41% and −12%.", "1/ε of rutile, titanates and BaZrO₃ under 50 K, in r²SCAN+rVV10, PBEsol and the LDA: 6 values are off by a mean 32%, 49% and 31%, or with signs −27%, −49% and −2.7% (mark 20%). That misses.", "1/ε between undoped oxides or their axes, in r²SCAN+rVV10, PBEsol and the LDA: 20 changes are off by 23%, 24% and 26% of their mean size (mark 50%); the sign is right in 20, 20 and 20 of 20 (mark 80%). That passes. Scored again afterwards, with each polar cell's own permittivity: 20 changes are off by 24%, 26% and 26% of their mean size; the sign is right in 20, 19 and 20 of 20.", "Whether a crystal, alloy or strained film is ferroelectric when cold, in r²SCAN+rVV10, PBEsol and the LDA: it's right in 17, 15 and 17 of 19 (mark 80%). That passes.", "SrTiO₃'s permittivity between ±1 MV/cm at room temperature, from a fit that is probably extrapolated, and which of two directions in rutile a field lowers more, in r²SCAN+rVV10, PBEsol and the LDA: 1 value is off by 39%, 54% and 17%, or with signs 39%, 54% and 17% (mark 30%); the sign is right in 1, 1 and 1 of 1 (mark 100%). That misses.", "Undoped oxides' soft modes at room temperature, in r²SCAN+rVV10, PBEsol and the LDA: 11 values are off by a mean 17%, 27% and 15%, or with signs −14%, −27% and −9% (mark 15%). That misses.", "Undoped oxides' lattice constants at room temperature, in r²SCAN+rVV10, PBEsol and the LDA: 12 values are off by a mean 0.2%, 0.3% and 1.2%, or with signs −0.2%, −0.3% and −1.2% (mark 0.5%). That passes.", "Undoped oxides' optical permittivity, which for the first method is PBEsol's on its structure, in r²SCAN+rVV10, PBEsol and the LDA: 7 values are off by a mean 15%, 16% and 15%, or with signs 15%, 16% and 15% (mark 10%). That misses.", "Undoped oxides' gaps, mostly optical ones, in HSE06, the dielectric-dependent hybrid, r²SCAN+rVV10, PBEsol and the LDA: 18 values are off by a mean 8%, 6%, 29%, 42% and 40%, or with signs −2.6%, 3.0%, −29%, −42% and −40% (mark 10%); 11 changes are off by 38%, 20%, 38%, 48% and 43% of their mean size (mark 50%); the sign is right in 10, 11, 10, 9 and 10 of 11 (mark 80%). That passes.", "No superlattice has a check against measurements.", "Undoped SrTiO₃ is slightly ferroelectric here in r²SCAN+rVV10 and PBEsol, but not in the LDA, so a change that undoes this can raise its permittivity. The real crystal isn't polar even when cold, because of its ions' quantum motion, which is left out here.", "A ferroelectric cell's permittivity is that of one frozen domain. So a dopant or strain that makes it more polar can lower it here, and yet raise it at room temperature, by bringing the Curie point nearer. No such permittivity has a check against measurements.", "A finer k-mesh moved a soft mode's force constant by up to 0.1 eV/Å² in rutile, anatase and SrTiO₃, which is about 3% of a permittivity of 100, and 30% of one of 1,000. Equivalent axes can differ by as much. Four cases were repeated whole on finer meshes, which moved their gaps by under 1%.", "In the first 63 repeats in Quantum ESPRESSO, with other potentials, PBEsol's 1/ε differed by a median 3%. Soft crystals differed more: KTaO₃'s permittivity was about 330 here and 2,500 there, and BaO's 109 and 75.", "The learned potential slightly favours polar forms. Of the first 135 cells that were searched again from another seed, two ended lower, by 1 and 4 meV per formula unit. "], "doubts": ["Some of these results are doubtful; see the notes after them."], "static_permittivity_normal_to_the_layers": {"r²SCAN+rVV10": 42.3, "PBEsol": 47.5, "LDA": 45.9}, "static_permittivity_along_a_b_c": {"r²SCAN+rVV10": [34.5, 34.5, 42.3], "PBEsol": [34.7, 34.7, 47.5], "LDA": [37.1, 37.1, 45.9]}, "mean_static_permittivity": {"r²SCAN+rVV10": 37.1, "PBEsol": 39.0, "LDA": 40.0}, "principal_static_permittivities": {"r²SCAN+rVV10": [30.6, 38.4, 42.3], "PBEsol": [31.2, 38.2, 47.5], "LDA": [33.4, 40.7, 45.9]}, "optical_permittivity_along_a_b_c": {"PBEsol on the r²SCAN+rVV10 structure": [4.96, 4.96, 5.1], "PBEsol": [4.93, 4.93, 5.08], "LDA": [5.03, 5.03, 5.14]}, "normal to the layers": {"static_permittivity's_numerical_range": {"r²SCAN+rVV10": [41.2, 43.5], "PBEsol": [45.9, 49.3], "LDA": [44.3, 47.6]}, "permittivity_between_fields_of_±1_MV_per_cm": {"r²SCAN+rVV10": 42.0, "PBEsol": 47.1, "LDA": 45.7}, "polarisation_gained_in_each_field_uC_per_cm2": {"r²SCAN+rVV10": [3.63, 3.63], "PBEsol": [4.09, 4.09], "LDA": [3.96, 3.96]}, "energy_stored_in_each_field_J_per_cm3": {"r²SCAN+rVV10": [1.81, 1.81], "PBEsol": [2.03, 2.03], "LDA": [1.97, 1.97]}}, "soft_mode_along_a_b_c_per_cm": {"r²SCAN+rVV10": [171, 171, 191], "PBEsol": [256, 256, 105], "LDA": [172, 172, 112]}, "its_share_of_the_ions'_permittivity": {"r²SCAN+rVV10": [0.1, 0.1, 0.39], "PBEsol": [0.15, 0.15, 0.2], "LDA": [0.1, 0.1, 0.15]}, "the_cell's_lowest_and_highest_optical_vibration_per_cm": {"PBEsol": [64, 829]}, "gap_eV": {"r²SCAN+rVV10": 3.04, "PBEsol": 2.72, "LDA": 2.57, "HSE06": 4.2, "dielectric-dependent hybrid": 4.48}, "dielectric-dependent_hybrid's_share_of_exact_exchange": 0.2, "space_group": {"r²SCAN+rVV10": "Pmc2_1, with a polar distortion", "PBEsol": "Pmc2_1, with a polar distortion", "LDA": "Pmc2_1, with a polar distortion"}, "a_b_c_A": {"r²SCAN+rVV10": [4.005, 4.005, 3.977], "PBEsol": [4.006, 4.006, 3.965], "LDA": [3.962, 3.962, 3.937]}, "angles_deg": {"r²SCAN+rVV10": [90.0, 90.0, 90.1], "PBEsol": [90.0, 90.0, 90.2], "LDA": [90.0, 90.0, 90.1]}, "volume_per_formula_unit_A3": {"r²SCAN+rVV10": 63.8, "PBEsol": 63.61, "LDA": 61.78}, "mean_polar_shift_of_Ti_along_a_b_c_A": {"r²SCAN+rVV10": [-0.123, 0.123, 0.0], "PBEsol": [-0.131, 0.131, 0.0], "LDA": [-0.116, 0.116, 0.0]}, "polarisation_of_the_ions'_shifts_by_formal_charges_uC_per_cm2": {"r²SCAN+rVV10": 12.5, "PBEsol": 13.7, "LDA": 11.7}, "mean_angle_at_the_anions_that_join_octahedra_deg": {"r²SCAN+rVV10": 162.3, "PBEsol": 161.0, "LDA": 160.8}, "what_explains_them_in_r²SCAN+rVV10": {"by_element": {"Sr": {"mean_bond_A": 2.71, "shortest_bond_A": 2.518, "coordination": 9.6, "largest_shift_A": 0.23, "mean_PBEsol_born_charge_along_a_b_c_e": [2.54, 2.54, 2.54]}, "Ti": {"mean_bond_A": 1.937, "shortest_bond_A": 1.862, "coordination": 5.3, "largest_shift_A": 0.19, "mean_PBEsol_born_charge_along_a_b_c_e": [5.87, 5.87, 5.91]}, "Hf": {"mean_bond_A": 2.065, "shortest_bond_A": 2.048, "coordination": 6.0, "largest_shift_A": 0.08, "mean_PBEsol_born_charge_along_a_b_c_e": [5.77, 5.77, 6.43]}, "O": {"largest_shift_A": 0.52, "mean_PBEsol_born_charge_along_a_b_c_e": [-2.79, -2.79, -2.9]}}, "framework's_bonds": {"ideal": 96, "lost": 0, "new": 0}, "valence_edge": {"over_the_mean_potential_at_the_oxygen_cores_eV": 121.85, "elements'_shares": {"O": 0.97}}, "conduction_edge": {"over_the_mean_potential_at_the_oxygen_cores_eV": 124.9, "elements'_shares": {"Ti": 0.85, "O": 0.12}}}, "changes": {"from": "perovskite SrTiO₃, stress-free", "1000 over the mean static permittivity": {"r²SCAN+rVV10": 25.5, "PBEsol": 22.6, "LDA": 23.5, "methods_agree_on_the_sign": "yes"}, "the gap, in eV": {"r²SCAN+rVV10": 0.66, "PBEsol": 0.6, "LDA": 0.59, "HSE06": 0.71, "dielectric-dependent hybrid": 1.06, "methods_agree_on_the_sign": "yes"}}, "r²SCAN+rVV10_structure": {"cell_A": [[8.01, -0.01, 0.0], [-0.01, 8.01, 0.0], [0.0, 0.0, 15.909]], "fractional_positions": {"Sr": "0.9910 0.0072 0.0121; 0.9910 0.0115 0.2500; 0.9910 0.0072 0.4879; 0.0125 0.9847 0.7500; 0.9928 0.5090 0.0121; 0.9885 0.5090 0.2500; 0.9928 0.5090 0.4879; 0.0153 0.4875 0.7500; 0.4928 0.0090 0.0121; 0.4885 0.0090 0.2500; 0.4928 0.0090 0.4879; 0.5153 0.9875 0.7500; 0.4910 0.5072 0.0121; 0.4910 0.5115 0.2500; 0.4910 0.5072 0.4879; 0.5125 0.4847 0.7500", "Ti": "0.2379 0.2629 0.1298; 0.2379 0.2629 0.3702; 0.2371 0.7621 0.1298; 0.2371 0.7621 0.3702; 0.7371 0.2621 0.1298; 0.7371 0.2621 0.3702; 0.7379 0.7629 0.1298; 0.7379 0.7629 0.3702", "Hf": "0.2511 0.2470 0.6202; 0.2511 0.2470 0.8798; 0.2530 0.7489 0.6202; 0.2530 0.7489 0.8798; 0.7530 0.2489 0.6202; 0.7530 0.2489 0.8798; 0.7511 0.7470 0.6202; 0.7511 0.7470 0.8798", "O": "0.2788 0.2642 0.0098; 0.0058 0.2466 0.1208; 0.2534 0.9942 0.1208; 0.2390 0.2241 0.2500; 0.0058 0.2466 0.3792; 0.2534 0.9942 0.3792; 0.2788 0.2642 0.4902; 0.0019 0.3016 0.6070; 0.1984 0.9981 0.6070; 0.2203 0.2282 0.7500; 0.0019 0.3016 0.8930; 0.1984 0.9981 0.8930; 0.2358 0.7212 0.0098; 0.0055 0.7532 0.1394; 0.2468 0.4945 0.1394; 0.2759 0.7610 0.2500; 0.0055 0.7532 0.3606; 0.2468 0.4945 0.3606; 0.2358 0.7212 0.4902; 0.0017 0.6981 0.6327; 0.3019 0.4983 0.6327; 0.2718 0.7797 0.7500; 0.0017 0.6981 0.8673; 0.3019 0.4983 0.8673; 0.7358 0.2212 0.0098; 0.5055 0.2532 0.1394; 0.7468 0.9945 0.1394; 0.7759 0.2610 0.2500; 0.5055 0.2532 0.3606; 0.7468 0.9945 0.3606; 0.7358 0.2212 0.4902; 0.5017 0.1981 0.6327; 0.8019 0.9983 0.6327; 0.7718 0.2797 0.7500; 0.5017 0.1981 0.8673; 0.8019 0.9983 0.8673; 0.7788 0.7642 0.0098; 0.5058 0.7466 0.1208; 0.7534 0.4942 0.1208; 0.7390 0.7241 0.2500; 0.5058 0.7466 0.3792; 0.7534 0.4942 0.3792; 0.7788 0.7642 0.4902; 0.5019 0.8016 0.6070; 0.6984 0.4981 0.6070; 0.7203 0.7282 0.7500; 0.5019 0.8016 0.8930; 0.6984 0.4981 0.8930"}}, "notes_on_the_results": {"doubts": ["In r²SCAN+rVV10, PBEsol and the LDA the cell is polar, so its permittivity may be a frozen ferroelectric's, and far from that at room temperature."]}, "run_times": ["a search with the learned potential PET-MAD, 3 runs (20 to 80 atoms): 61 to 831 s each on 16 vCPUs (AMD EPYC).", "PBEsol relaxation in VASP, 6 runs (80 atoms): 1,142 to 4,233 s each on 32 vCPUs (AMD EPYC, Intel Xeon).", "PBEsol forces on displaced atoms in VASP, 9 runs (80 atoms): 2,170 to 6,248 s each on 32 vCPUs (AMD EPYC, Intel Xeon).", "r²SCAN+rVV10 relaxation in VASP (80 atoms): 2,495 s on 32 vCPUs (AMD EPYC).", "PBEsol permittivity and Born charges by perturbation theory in VASP, 2 runs (80 atoms): 9,833 to 14,222 s each on 32 vCPUs (AMD EPYC).", "r²SCAN+rVV10 forces on displaced atoms in VASP, 11 runs (80 atoms): 1,225 to 2,678 s each on 32 vCPUs (AMD EPYC, Intel Xeon).", "r²SCAN+rVV10 relaxation under constant forces in VASP (80 atoms): 3,827 s on 32 vCPUs (AMD EPYC).", "r²SCAN+rVV10 levels on a fine mesh in VASP (80 atoms): 3,689 s on 32 vCPUs (Intel Xeon).", "PBEsol relaxation under constant forces in VASP (80 atoms): 1,264 s on 32 vCPUs (Intel Xeon).", "PBEsol levels on a fine mesh in VASP, 2 runs (80 atoms): 2,128 to 2,643 s each on 32 vCPUs (AMD EPYC, Intel Xeon).", "LDA relaxation in VASP, 2 runs (80 atoms): 849 to 1,607 s each on 32 vCPUs (AMD EPYC, Intel Xeon).", "LDA forces on displaced atoms in VASP, 4 runs (80 atoms): 855 to 2,738 s each on 32 vCPUs (AMD EPYC, Intel Xeon).", "LDA permittivity and Born charges by perturbation theory in VASP (80 atoms): 10,494 s on 32 vCPUs (Intel Xeon).", "LDA relaxation under constant forces in VASP (80 atoms): 1,144 s on 32 vCPUs (AMD EPYC).", "LDA levels on a fine mesh in VASP (80 atoms): 2,344 s on 32 vCPUs (Intel Xeon).", "HSE06 single point in VASP, 3 runs (20 to 80 atoms): 371 to 7,950 s each on 32 vCPUs (AMD EPYC, Intel Xeon).", "dielectric-dependent hybrid single point in VASP (80 atoms): 8,303 s on 32 vCPUs (AMD EPYC).", "PBEsol relaxation in VASP, 4 runs (20 atoms): 121 to 316 s each on 16 vCPUs (AMD EPYC, Intel Xeon).", "PBEsol forces on displaced atoms in VASP, 4 runs (20 atoms): 451 to 1,289 s each on 16 vCPUs (AMD EPYC, Intel Xeon).", "r²SCAN+rVV10 relaxation in VASP, 3 runs (20 atoms): 293 to 1,237 s each on 16 vCPUs (AMD EPYC).", "PBEsol permittivity and Born charges by perturbation theory in VASP, 2 runs (20 atoms): 544 to 1,308 s each on 16 vCPUs (AMD EPYC).", "r²SCAN+rVV10 forces on displaced atoms in VASP, 5 runs (20 atoms): 593 to 840 s each on 16 vCPUs (AMD EPYC).", "LDA relaxation in VASP, 2 runs (20 atoms): 301 to 856 s each on 16 vCPUs (AMD EPYC).", "LDA forces on displaced atoms in VASP, 5 runs (20 atoms): 120 to 584 s each on 16 vCPUs (AMD EPYC).", "PBEsol levels on a fine mesh in VASP, 2 runs (20 atoms): 176 to 229 s each on 16 vCPUs (AMD EPYC)."]}